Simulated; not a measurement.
{"formula": "CoSbTe3", "space_group": "Pnma", "property": "Mössbauer parameters", "of": {"nucleus": "121Sb"}, "method": {"name": "r²SCAN+rVV10", "program": "dft", "known_error": "In our tests its isomer shifts missed 16 measured ones by 0.5 mm/s on average, and its quadrupole couplings missed 83 measured ones of various elements, three of them Sb's, by 10% in the median."}, "notes": ["The parameters are for atoms at rest. Velocities are for the γ ray of 37.13 keV. The coupling is eQVzz, for the ground level's tabulated quadrupole moment Q of −543 mb (Stone, IAEA, INDC(NDS)-0833, 2021).", "The isomer shift is against InSb, from the density at the nucleus by a straight line that is fitted to the measured shifts of 16 sites. In our tests that line put InSb itself at +0.47 mm/s, and not at zero. How well it ranks similar crystals hasn't been tested.", "Spin–orbit coupling is left out, which can move the gradients at and beside Sb and Te. In our tests it moved some heavy elements' by next to nothing, and Bi's in Bi₂Se₃ by over half."], "caution": "The crystal's structure or ground state is in some doubt; see the notes after the results.", "structure": {"cell": {"a": 9.51, "b": 3.958, "c": 13.944}, "sites": [["Co", "4c", 0.1623, 0.25, 0.0448], ["Sb", "4c", 0.0084, 0.25, 0.6633], ["Te", "4c", 0.1808, 0.25, 0.4869], ["Te", "4c", 0.2842, 0.25, 0.2088], ["Te", "4c", 0.4956, 0.25, 0.5978]], "relaxed_in": "r²SCAN+rVV10", "starting_structure": "a guess, made by putting other elements into a known structure and scaling its cell"}, "values": {"sites": {"Sb": {"isomer_shift_mm_per_s": -4.61, "quadrupole_coupling_mm_per_s": 6.54, "Vzz_1e21_V_per_m2": -14.9, "asymmetry": 0.42, "Vzz_axis": "at 58° to its shortest bond (to Te)"}}}, "ground_state": {"method": "r²SCAN+rVV10", "program": "dft", "energy_above_hull_meV_per_atom": 67, "magnetic_order": "none"}, "notes_on_the_results": {"notes": ["By Löwdin's projections, Sb's valence shell holds 1.89 s and 2.86 p electrons, of which the p orbital along the axis of Vzz holds 1.05 electrons, and the two across it 0.91 each on average. These counts move charge from anions to cations, so they compare only between sites with like neighbours, and to about 0.03 electron. In our tests an imbalance of under 0.2 electron followed the gradient poorly. In a few test crystals an s electron was worth about −19 mm/s of shift, and a p electron +1.", "The remaining notes are on the crystal's structure and ground state.", "The ground state's bands, in r²SCAN+rVV10, touch or overlap only slightly, and that functional can close a real gap.", "Spin–orbit coupling takes the ground state's density of states at the Fermi level from 0.03 to 0.07 per eV per atom."]}, "run_times": {"this_property": ["r²SCAN+rVV10 single point with electric field gradients, 2 runs (20 atoms): 36 s (180 k-points) and 55 s (360 k-points) on 16 vCPUs (AMD EPYC).", "r²SCAN+rVV10 single point (20 atoms, 180 k-points): 45 s on 16 vCPUs (AMD EPYC).", "Together these used 36 vCPU-minutes."]}}